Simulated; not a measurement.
{"formula": "Y2FePuO8", "space_group": "Cmmm", "property": "effective masses", "method": {"name": "r²SCAN+U without spin–orbit coupling or phonons, as the bare bands' conductivity masses, averaged over each edge's carriers at 300 K", "program": "The DFT code and BoltzTraP2 26.3.1"}, "notes": ["A carrier's mass is the harmonic mean over directions.", "The distance to the next band is the least at one k-point, among the states within 0.1 eV of the edge.", "The masses are averaged over magnetic domains.", "The moments are held in their order, which a real crystal may have lost at 300 K. Another order, even of nearly the same energy, can halve or double a heavy mass.", "Values are capped at 50 mₑ. A heavier mass is only rough, and the interpolation's noise can make it far too light.", "These masses can depend strongly on the U, and with the same U two codes differed by a quarter in one of our tests. Real carriers in such a crystal may hop as small polarons, which are left out.", "In reality an actinide's 5f bands are much changed by spin–orbit coupling and by correlation, which are left out, so the figures for any edge that is made of them are only a rough guide.", "The remaining notes are on the crystal's structure and ground state.", "A partly filled 5f shell has several states in r²SCAN, and a calculation can end in one that is up to 0.1 eV per atom above the lowest, with another gap and another ranking of the magnetic orders.", "r²SCAN puts the filled 5f levels of plutonium too high and the empty ones too low, so the real gap may be much wider than r²SCAN's, as it was by 1.5 to 2 eV in our tests of three dioxides.", "With spin–orbit coupling a gap in r²SCAN+U is usually too narrow, so it needn't be nearer the real one than the gap without.", "r²SCAN+U can choose the wrong magnetic order, or give one to a crystal that really has none."], "caution": "Some of these results are doubtful; see the notes after them.", "values": {"electron_mass_mₑ": 36, "electron_masses_by_direction_mₑ": {"along c": 15, "along a": "over 50", "along b": "over 50"}, "electron_density_of_states_mass_mₑ": 20, "effective_density_of_conduction_states_at_300_K_per_cm3": 2.2e+21, "distance_to_the_next_conduction_band_of_its_spin_eV": 0.05, "hole_mass_mₑ": 3.3, "hole_masses_by_direction_mₑ": {"along a": 1.8, "along c": 3.9, "along b": 14}, "hole_density_of_states_mass_mₑ": 4.1, "effective_density_of_valence_states_at_300_K_per_cm3": 2.1e+20, "distance_to_the_next_valence_band_of_its_spin_eV": 0.01}, "structure": {"cell": {"a": 6.753, "b": 7.148, "c": 6.768}, "sites": [["Y", "4k", 0, 0, 0.2378], ["Fe", "2b", 0.5, 0, 0], ["Pu", "2c", 0.5, 0, 0.5], ["O", "4g", 0.2205, 0, 0], ["O", "4h", 0.2084, 0, 0.5], ["O", "8n", 0, 0.3199, 0.2687]], "relaxed_in": "r²SCAN+U (U = 2.5 eV on Fe)", "starting_structure": "a calculated one from the Alexandria database"}, "ground_state": {"method": "r²SCAN+U", "program": "dft", "energy_above_hull_meV_per_atom": 151, "magnetic_order": "antiferromagnetic", "kind_of_order_is_decided_in_this_method": false}, "notes_on_the_results": {"notes": ["Electrons: 14.6 mₑ along c, 120 along a and 150 along b, with a harmonic mean of 35.8. Their density-of-states mass, with all bands and valleys, is 19.8 mₑ. At the edge's own wavevector, the next band of its spin lies 0.06 eV higher. Among the states within 0.1 eV of the edge, that vertical distance falls to about 0.05 eV.", "HSE06 puts a band edge in another valley, so the masses may differ from these.", "The magnetic cell is twice as large as the crystal's primitive cell. That folds the bands, so the next band can be the same one, brought from another wavevector.", "The remaining notes are on the crystal's structure and ground state.", "The ground state's moments on plutonium are the spins alone, without the orbital moments that spin–orbit coupling brings. The real moments on plutonium, and their order, may be quite different, or they may vanish.", "The magnetic order is undecided, since the lowest states are too close to rank with confidence.", "The gap depends on the order: in r²SCAN+U and on the same k-points, another state, with a net moment of 6.0 μB per formula unit, has a gap that is 0.12 eV narrower."], "on_the_method": {"known_error": "We have no test on magnets or on bands as narrow as its electrons' and holes', whose masses depend strongly on the functional and the U, and whose real carriers often hop as small polarons."}}, "run_times": {"this_property": ["r²SCAN+U single point with band energies, 6 runs (24 atoms, 128 k-points, spin-polarised): from 17 s (bands at 1 k-point) to 2.3 min (bands at 320 k-points) on 16 vCPUs (AMD EPYC), summing to 6.3 min.", "BoltzTraP2, band interpolation and Boltzmann transport (24 atoms, 26 bands, 565 irreducible k-points): 12 s on 4 vCPUs (AMD EPYC).", "Together these used 1.7 vCPU-hours."]}}